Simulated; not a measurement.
{"formula": "La2MgZn3Ge4", "space_group": "P-4m2", "property": "orbital make-up of the electronic states", "method": {"name": "r²SCAN, with Löwdin's projections of the states", "program": "our DFT code", "known_error": "In our tests on 61 crystals, our DFT code and VASP agreed within 0.05 eV on a centre and 1 point on a share nine times in ten, but another choice of orbitals often changes a share by 10 to 60% of itself, and typically moves a centre by 0.1 eV, or by 0.3 for an early metal's d and 0.7 for a metal's p."}, "notes": ["Our DFT code projects the states on free atoms' orbitals, made orthogonal by Löwdin's method, and our own script averages over energy, so counts and shares are approximate.", "A shell's centre is the mean energy of the middle 80% of its filled states, over all its element's atoms, and its marks are the means around their 10% and 90% points. Its count includes its share of the bonds, so a formally empty shell has one too.", "In our tests against measurement (in arXiv:1505.05245 and arXiv:2007.11150), r²SCAN put the d states of Zn and Cd 1.6 to 3.2 eV too high.", "Energies are from the Fermi level, and states are counted down to −12 eV, or −17 for La 5d, Zn 3d, Ge 4s and Ge 4p. A shell may have gaps between its marks, so its centre is a mean and needn't be a level. Weight in a distant band can pull a mark far out, and the centre too.", "Densities of states are of both spins, and are converged to about 5%, except beside narrow peaks and in dips. Those at the Fermi level are averaged over about 0.1 eV, so beside a steep edge they take in its tail.", "The rest of the states lies in shells that aren't named, such as most elements' outer s, or in no orbital, as between the atoms. Most metals' empty p shells aren't projected on, so their neighbours' counts and shares take in part of that weight.", "The d shell of La is wide enough to take in part of the neighbours' states, so its weight in the filled states and at the Fermi level can be too high.", "The f shell of La is empty in the free atom, so its count is mixed in from other states, and its weight in the filled states and at the Fermi level depends much on the projection."], "structure": {"cell": {"a": 4.465, "c": 10.314}, "sites": [["La", "2g", 0, 0.5, 0.2677], ["Mg", "1a", 0, 0, 0], ["Zn", "1b", 0.5, 0.5, 0], ["Zn", "2g", 0, 0.5, 0.6195], ["Ge", "1c", 0.5, 0.5, 0.5], ["Ge", "1d", 0, 0, 0.5], ["Ge", "2g", 0, 0.5, 0.8576]], "relaxed_in": "r²SCAN", "starting_structure": "a calculated one from the Alexandria database"}, "values": {"filled_shells": {"La 5d": {"electrons_per_atom": 2.2, "centre_eV": -3.33, "lower_mark_eV": -8.8, "upper_mark_eV": -0.8}, "La 4f": {"electrons_per_atom": 0.2, "centre_eV": -1.86, "lower_mark_eV": -5.5, "upper_mark_eV": -0.2}, "Zn 3d": {"electrons_per_atom": 9.9, "centre_eV": -8.24, "lower_mark_eV": -8.6, "upper_mark_eV": -7.9}, "Ge 4s": {"electrons_per_atom": 1.6, "centre_eV": -9.07, "lower_mark_eV": -11.0, "upper_mark_eV": -4.1}, "Ge 4p": {"electrons_per_atom": 3.5, "centre_eV": -3.31, "lower_mark_eV": -6.8, "upper_mark_eV": -1.3}}, "states_at_the_fermi_level_per_eV_per_atom": 0.31, "mean_states_per_eV_per_atom_in_ranges_from_the_fermi_level": {"−1.5 to 0 eV": 0.22, "−0.3 to 0 eV": 0.21, "0 to 0.3 eV": 0.47, "0 to 1.5 eV": 1.11}, "shares_at_the_fermi_level_percent": {"La 5d": 40, "Ge 4p": 23, "La 4f": 10, "Ge 4s": 5, "Zn 3d": 1, "the rest": 22}, "states_at_the_fermi_level_per_eV_per_atom_of_its_element": {"La 5d": 0.62, "La 4f": 0.15, "Zn 3d": 0.009, "Ge 4s": 0.036, "Ge 4p": 0.17}}, "ground_state": {"method": "r²SCAN", "program": "our DFT code", "energy_above_hull_meV_per_atom": 41, "magnetic_order": "none"}, "notes_on_the_results": {"notes": ["Within 1.5 eV of the Fermi level the density of states, per eV and atom and averaged over about 0.1 eV, is highest (4.49) at the upper end of that range. Within 1.5 eV of the Fermi level it is lowest (0.13) at −0.65 eV."]}, "run_times": {"this_property": ["Our DFT code, r²SCAN single point with density of states (10 atoms, 256 k-points, 1,575-point k-mesh for the density of states): 40 s on 16 vCPUs (AMD EPYC)."]}}